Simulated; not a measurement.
{"formula": "La4CrGa12", "space_group": "Im-3m", "property": "altermagnetism and spin splitting", "method": {"name": "r²SCAN", "program": "dft", "known_error": "Its classing of a given order agreed with a second analysis for all 137 antiferromagnets in our tests, so it is as sure as the calculated order and structure."}, "notes": ["In the calculated order, spins are opposed in all of the Cr–Cr pairs at 7.75 Å and in none at 8.95 Å. The real crystal's pattern can be another.", "The remaining notes are on the crystal's structure and ground state.", "r²SCAN puts the magnetic metals Cr, Fe and Co too low in energy beside many of their compounds, so one that has been made can seem unstable, most of all where that element is among its competing phases.", "r²SCAN can give a metal moments that are too large, or that the real one lacks, and can choose the wrong order."], "structure": {"cell": {"a": 8.953}, "sites": [["La", "8c", 0.25, 0.25, 0.25], ["Cr", "2a", 0, 0, 0], ["Ga", "12d", 0.25, 0, 0.5], ["Ga", "12e", 0.3096, 0, 0]], "relaxed_in": "r²SCAN", "starting_structure": "a guess, made by putting other elements into another crystal's structure, and relaxing or resizing it with learned potentials"}, "values": {"is_altermagnet": false, "largest_spin_moment_within_a_sphere_μB": 3.68}, "ground_state": {"method": "r²SCAN", "program": "dft", "energy_above_hull_meV_per_atom": 101, "magnetic_order": "antiferromagnetic"}, "notes_on_the_results": {"notes": ["It isn't an altermagnet, since a translation takes one spin's atoms to the other's, which makes the two spins' bands the same at every k-point. None of the orders that were searched is one."]}}